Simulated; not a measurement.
{"formula": "Rb3Ca2Br6F", "space_group": "I4/mmm", "property": "band gap", "method": {"name": "HSE06, without phonons or spin–orbit coupling, but for the values that name the coupling", "program": "dft"}, "notes": ["Coordinates of k are in the reciprocal axes of the conventional cell."], "structure": {"cell": {"a": 5.67, "c": 25.769}, "sites": [["Rb", "2a", 0, 0, 0], ["Rb", "4e", 0, 0, 0.1767], ["Ca", "4e", 0, 0, 0.4167], ["Br", "4e", 0, 0, 0.3055], ["Br", "8g", 0, 0.5, 0.0836], ["F", "2b", 0, 0, 0.5]], "relaxed_in": "r²SCAN+rVV10", "starting_structure": "a calculated one, made by putting other elements into a structure from the Materials Project or the Crystallography Open Database and relaxing it with the learned potential PET-OMat"}, "values": {"band_gap_eV": 5.41, "gap_type": "indirect", "valence_top_at": "zone-boundary point k = (0.5, 0.5, 0)", "conduction_bottom_at": "Γ", "least_direct_gap_eV": 5.53, "least_direct_gap_at": "Γ", "band_gap_with_spin_orbit_eV": 5.36}, "ground_state": {"method": "r²SCAN+rVV10", "program": "dft", "energy_above_hull_meV_per_atom": 54, "band_gap_eV": 4.82, "magnetic_order": "none"}, "notes_on_the_results": {"notes": ["The gap with spin–orbit coupling is HSE06's, less the 0.05 eV that the coupling takes from the gap in r²SCAN on this structure."], "on_the_method": {"known_error": "In our tests on ten ionic halides to which it gave 4 to 6 eV, HSE06 was 1.1 to 2.6 eV narrower than the measured band gap."}}, "run_times": {"this_property": ["HSE06 single point with band energies (12 atoms, 25 k-points, bands at 4 k-points): 8 s on 16 vCPUs (AMD EPYC).", "r²SCAN single point, 2 runs (12 atoms): 9 s (25 k-points) and 15 s (100 k-points) on 4 vCPUs (Intel Xeon).", "r²SCAN single point with band energies, 2 runs (12 atoms, 25 k-points): 13 s (bands at 7 k-points) and 38 s (bands at 30 k-points) on 4 vCPUs (Intel Xeon).", "r²SCAN+SOC single point with band energies (12 atoms, 25 k-points, with a search for the band edges over many further k-points): 12 s on 16 vCPUs (Intel Xeon).", "Together these used 10 vCPU-minutes.", "Of these, the runs added for a study of the band edges with spin–orbit coupling (methods run: r²SCAN, r²SCAN+SOC) used 8.2 vCPU-minutes.", "A calculation may also rest on runs that weren't added for it."]}}